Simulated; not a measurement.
{"formula": "AgFeCr4Se8", "space_group": "F-43m", "property": "magnetic ordering temperature, exchange couplings and magnons", "method": {"name": "r²SCAN linear response, with a classical Monte Carlo", "program": "The DFT code and UppASD 6.0.2"}, "notes": ["The spins are turned slightly, with all the electrons free to relax, and the energy is mapped on E = −Σ J e·e over pairs of unit vectors, so a positive J favours parallel spins.", "In a ferrimagnet the Curie–Weiss temperature describes only the susceptibility far above the transition, and says little about the transition itself.", "The magnons are from linear spin-wave theory without anisotropy.", "The Curie–Weiss temperature is much rougher than an ordering temperature, and can have the wrong sign where couplings compete.", "A coupling's neighbours are the number of such pairs that an atom of its first site has, on average.", "An element's sites are numbered as they come in the structure.", "The remaining notes are on the crystal's structure and ground state.", "r²SCAN's large moments can open a gap in a chalcogenide or pnictide of Fe, Co or Ni that is really a metal, as FeSe is, though a real gap may also be over twice as wide.", "r²SCAN can choose the wrong magnetic order, or give one to a crystal that really has none."], "structure": {"cell": {"a": 10.6}, "sites": [["Ag", "4a", 0, 0, 0], ["Fe", "4c", 0.25, 0.25, 0.25], ["Cr", "16e", 0.6268, 0.6268, 0.6268], ["Se", "16e", 0.3826, 0.3826, 0.3826], ["Se", "16e", 0.8614, 0.8614, 0.8614]], "relaxed_in": "r²SCAN", "starting_structure": "a calculated one, made by putting other elements into a structure from the Materials Project or the Crystallography Open Database and relaxing it with the learned potential PET-OMat"}, "values": {"curie_temperature_K": 265, "mean_field_temperature_K": 438, "curie_weiss_temperature_K": -180, "model_keeps_the_order": true, "magnon_bandwidth_meV": 112, "spin_wave_stiffness_meV_Å2": 214, "exchange_stiffness_pJ_per_m": 2.0, "mean_spins_with_what_they_induce_μB": {"Fe": 4.45, "Cr": 2.86}, "chief_couplings": [{"pair": "Cr–Cr", "distance_Å": 3.69, "neighbours": 3, "spins": "parallel", "J_meV": 24.2}, {"pair": "Cr–Cr", "distance_Å": 3.8, "neighbours": 3, "spins": "parallel", "J_meV": 4.8}, {"pair": "Cr–Cr", "distance_Å": 6.49, "neighbours": 12, "spins": "parallel", "J_meV": 0.5}, {"pair": "Fe–Cr", "distance_Å": 4.4, "neighbours": 12, "spins": "opposed", "J_meV": -10.1}, {"pair": "Fe–Cr", "distance_Å": 6.86, "neighbours": 12, "spins": "opposed", "J_meV": -2.1}, {"pair": "Fe–Fe", "distance_Å": 7.5, "neighbours": 12, "spins": "parallel", "J_meV": -6.3}, {"pair": "Fe–Fe", "distance_Å": 10.6, "neighbours": 6, "spins": "parallel", "J_meV": -2.8}]}, "ground_state": {"method": "r²SCAN", "program": "dft", "energy_above_hull_meV_per_atom": 0, "magnetic_order": "ferrimagnetic"}, "notes_on_the_results": {"notes": ["In this calculation it is an insulator, with a gap of 0.22 eV. That is judged on a k-mesh, between whose points so narrow a gap may close. The moments on Se1 (0.16 μB) and Se2 (0.12 μB) count as induced, and not as spins. Induced moments are by Hirshfeld's partitioning.", "All of one atom's couplings add up to: Fe +61.7, Cr +123 meV. In such a sum each counts as positive where it favours this order. The model fades them out between 7 and 14 Å, and each sum is of the faded ones, though the chief couplings are given whole. In the model, parallel spins lie 58 meV per spin above this order, with the structure held.", "In the model this order is stable against every small turn, so no spiral, canting or other order lies lower.", "The response is on a k-mesh of 125 points, with a smearing of 0.05 eV.", "With the same couplings, quantum spins that all had one S would have mean-field and Curie–Weiss temperatures (S + 1)/S times as large as these classical ones. But the model's moments differ in size, and if the real spins do too, no such factor holds.", "For Cr, Mn, Fe and Ni, r²SCAN's couplings are usually too strong (judging by Alaei et al., arXiv:2504.15764). Classical spins order too low, which partly hides that in the temperature."]}, "run_times": {"this_property": ["r²SCAN single point (14 atoms, 4×4×4 k-mesh, spin-polarised, light settings): 20 s on 4 vCPUs (AMD EPYC).", "r²SCAN single point with exchange couplings (14 atoms, 5×5×5 k-mesh, spin-polarised): 2.7 min on 16 vCPUs (Intel Xeon).", "UppASD, classical Heisenberg Monte Carlo temperature scan with the model's ground state and spin waves (5 spins and 509 couplings per cell, supercells of some thousands of spins): 1.7 min on 2 vCPUs (AMD EPYC).", "Together these used 47 vCPU-minutes."]}}